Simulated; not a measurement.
{"formula": "ZnTe", "space_group": "F-43m", "property": "vacancy", "of": {"defect": "Te vacancy", "charge": 0}, "method": {"name": "r²SCAN+rVV10 supercell, relaxed in a fixed cell", "program": "dft", "known_error": "In 25 pure metals the vacancy's energy was 0.3 eV from the measured one on average and up to 1.1 eV off, and five vacancies other than O's in compounds with a gap were 0.2 to 1.1 eV too low; no alloy or metallic compound was checked, and of magnetic compounds only two oxides, whose O vacancies were 0.3 and 0.9 eV too high."}, "notes": ["It is in a supercell of 64 atoms that repeats every 12.2 Å.", "In the compound the chemical potential of Te is at most its element's, and wherever it is lower, the vacancy costs less by as much.", "Only the neutral defect was calculated, though in a crystal with a gap a charged one may cost less.", "The values leave out spin–orbit coupling.", "The remaining notes are on the crystal's structure and ground state.", "The gap in r²SCAN+rVV10 is typically 20 to 30% too narrow, by our tests.", "With spin–orbit coupling a gap in r²SCAN+rVV10 is usually too narrow, so it needn't be nearer the real one than the gap without."], "values": {"formation_energy_with_its_atom_put_in_its_element_eV": 3.55, "the_same_with_no_atom_moved_eV": 4.44, "element_as": "trigonal Te (space group P3_121)", "change_of_net_moment_muB": 0.0}, "structure": {"cell": {"a": 6.082}, "sites": [["Zn", "4a", 0, 0, 0], ["Te", "4c", 0.25, 0.25, 0.25]], "relaxed_in": "r²SCAN+rVV10", "starting_structure": "a calculated one from the Materials Project"}, "ground_state": {"method": "r²SCAN+rVV10", "program": "dft", "energy_above_hull_meV_per_atom": 0, "magnetic_order": "none"}, "notes_on_the_results": {"notes": ["Relaxing moves the nearest atoms: 4 Zn by between 0.77 Å inwards and 0.49 Å outwards. The only distance that shortens by 0.4 Å or more, to under 3.6 Å, is Zn–Zn, from 4.30 to 2.51 Å.", "The crystal's gap in r²SCAN+rVV10 is 1.84 eV, and the vacancy leaves no level deep in it, and no free electrons or holes. Its filled levels lie in the valence band or near it, so any electrons that it frees lie that low, which doesn't rule out a deep donor.", "A learned potential (PET-OMat) gave DFT its first guess. It also pushed the atoms around this vacancy to look for other minima, and the lowest that it reached in that way led DFT to the form that counts. Such a search can miss a still lower one. Also relaxed: the same site from its first guess, 0.43 eV higher (its largest move is Zn's 0.46 Å).", "The remaining notes are on the crystal's structure and ground state.", "The crystal's relaxation began in space group P3_1 with 6 atoms in the primitive cell, and ended within 0.03 Å of the higher symmetry of space group F-43m."]}, "run_times": {"this_property": ["The learned potential PET-OMat, relaxations of a supercell with a vacancy (63 atoms, 1 defect position): 38 s on 16 vCPUs (AMD EPYC).", "r²SCAN+rVV10 relaxation in a fixed cell, 4 runs (4 k-points): from 24 s (63 atoms, 5 steps) to 42 s (64 atoms, 5 steps) on 16 vCPUs (AMD EPYC), summing to 2.2 min.", "r²SCAN+rVV10 single point, 7 runs (63 atoms): from 27 s (4 k-points, spin-polarised) to 81 s (3×3×3 k-mesh) on 16 vCPUs (AMD EPYC), summing to 4.9 min.", "r²SCAN+rVV10 single point, 3 runs: from 5 s (2 atoms, 864 k-points) to 27 s (63 atoms, 4 k-points) on 4 vCPUs (AMD EPYC), summing to 38 s.", "Together these used 2.1 vCPU-hours.", "Its runs, timed or not, include those on the perfect crystal, but not any shared ones behind its element's energy."]}}